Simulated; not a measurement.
{"formula": "PbB2O3F2", "space_group": "P31m", "property": "Seebeck coefficient against doping and temperature", "of": {"carriers": "electrons"}, "method": {"name": "Boltzmann equation at a constant relaxation time, on HSE06's bands with spin–orbit coupling, as our own script fitted them to its levels and r²SCAN's", "program": "The DFT code and BoltzTraP2 26.3.1", "known_error": "In our only tests with gaps over 1 eV in r²SCAN, on three oxides and TiCoSb, whose gaps reach 2.2 eV, it fell short of all 14 measured coefficients, typically by a third."}, "notes": ["BoltzTraP2 interpolated the bands from 145 k-points that symmetry leaves distinct, and misses further points near the edges by about 1 meV.", "Each mass is that of one parabolic band with as many electrons and the same conductivity or Seebeck coefficient.", "The values without an axis are for grains of all orientations side by side.", "While one sign of carrier conducts, the coefficient depends on how the relaxation time changes with energy, and not on its length. The second set of values has scattering in proportion to the density of states, which in doped crystals missed measurements by more, nearly always falling short, and sometimes had the wrong sign.", "Doping only moves the Fermi level in the static crystal's bands, which is crude at 10²¹ per cm³. Phonon drag and polarons are left out, and whether the crystal can be so doped or so heated isn't calculated.", "The remaining notes are on the crystal's structure and ground state.", "The gap in r²SCAN is typically 20 to 30% too narrow, by our tests.", "With spin–orbit coupling a gap in r²SCAN is usually too narrow, so it needn't be nearer the real one than the gap without."], "caution": "Some of these results are doubtful; see the notes after them.", "values": {"net_doping_per_cm3": [1e+18, 1e+19, 1e+20, 1e+21], "seebeck_coefficient_microvolt_per_K": {"300 K": [-667, -469, -275, -112], "600 K": [-763, -565, -368, -181], "900 K": [-807, -608, -410, -215]}, "seebeck_coefficient_with_scattering_by_density_of_states_microvolt_per_K": {"300 K": [-603, -405, -211, -47], "600 K": [-695, -497, -300, -115], "900 K": [-750, -552, -354, -162]}, "seebeck_coefficient_by_axis_microvolt_per_K": {"a": {"300 K": [-663, -465, -270, -103], "600 K": [-754, -556, -359, -172], "900 K": [-800, -601, -403, -209]}, "c": {"300 K": [-672, -475, -281, -123], "600 K": [-773, -575, -378, -190], "900 K": [-814, -615, -417, -221]}}, "conductivity_over_relaxation_time_1e18_per_ohm_m_s": {"300 K": [0.014, 0.14, 1.3, 11], "600 K": [0.0097, 0.097, 0.96, 8.5], "900 K": [0.0072, 0.072, 0.71, 6.5]}, "conductivity_over_relaxation_time_by_axis_1e18_per_ohm_m_s": {"a": {"300 K": [0.011, 0.11, 1.1, 8.9], "600 K": [0.0077, 0.077, 0.76, 6.5], "900 K": [0.0055, 0.055, 0.54, 4.9]}, "c": {"300 K": [0.018, 0.18, 1.8, 15], "600 K": [0.014, 0.14, 1.4, 12], "900 K": [0.011, 0.11, 1.0, 9.8]}}, "fermi_level_above_the_conduction_band_bottom_eV": {"300 K": [-0.14, -0.08, -0.02, 0.07], "600 K": [-0.34, -0.22, -0.1, 0.03], "900 K": [-0.57, -0.39, -0.21, -0.02]}, "conductivity_mass_in_electron_masses": {"300 K": [2.1, 2.1, 2.1, 2.5], "600 K": [2.9, 2.9, 2.9, 3.3], "900 K": [3.9, 3.9, 4.0, 4.3]}, "seebeck_mass_in_electron_masses": {"300 K": [3.8, 3.8, 3.9, 4.1], "600 K": [4.0, 4.0, 4.1, 4.1], "900 K": [3.8, 3.8, 3.8, 3.6]}, "highest_power_factor_over_relaxation_time_1e10_W_per_m_K2_s": {"300 K": 15, "600 K": 28, "900 K": 30}, "doping_at_that_power_factor_per_cm3": {"300 K": 6e+20, "600 K": 1e+21, "900 K": 1e+21}, "seebeck_coefficient_at_that_power_factor_microvolt_per_K": {"300 K": -144, "600 K": -181, "900 K": -215}, "gap_of_these_bands_eV": 6.11}, "structure": {"cell": {"a": 4.527, "c": 4.716}, "sites": [["Pb", "1a", 0, 0, 0], ["B", "2b", "1/3", "2/3", 0.4364], ["O", "3c", 0.3998, 0, 0.3381], ["F", "2b", "1/3", "2/3", 0.7451]], "relaxed_in": "r²SCAN", "starting_structure": "a calculated one from the Open Quantum Materials Database"}, "ground_state": {"method": "r²SCAN", "program": "dft", "energy_above_hull_meV_per_atom": 0, "magnetic_order": "none"}, "notes_on_the_results": {"notes": ["The bands are r²SCAN's, corrected by a fit to HSE06's own levels at 61 k-points. Near the edges the fit misses a point that is left out of it by about 8 meV, on average.", "The bands have a gap of 6.11 eV, against a gap of 5.23 eV in r²SCAN with spin–orbit coupling.", "Within 0.3 eV of their bottom, the conduction bands have minima at M (3 valleys) and at A (one valley, 0.13 eV higher). Valleys with a barrier of under 15 meV between them count as one.", "The highest power factor is sought among the dopings of 10¹⁷ to 10²¹ per cm³ that give the coefficient the carriers' own sign, and leave the Fermi level within 0.5 eV of the gap. At 600 and 900 K it is still rising at one of those limits."]}, "run_times": {"this_property": ["r²SCAN+SOC single point with band energies, 2 runs (8 atoms, 5×5×5 k-mesh): 11 s (bands at 65 k-points) and 15 s (bands at 125 k-points) on 16 vCPUs (Intel Xeon).", "r²SCAN+SOC single point with band energies, 2 runs (8 atoms, 5×5×5 k-mesh): 8 s (bands at 13 k-points) and 24 s (bands at 21 k-points) on 4 vCPUs.", "Gaussian-process model of a hybrid's correction to the bands, 3 runs: 1 to 2 s each on 4 vCPUs (AMD EPYC), summing to 5 s.", "HSE06+SOC single point with band energies, 2 runs (8 atoms, 4×4×4 k-mesh, light settings): 90 s (bands at 20 k-points) and 3.0 min (bands at 28 k-points) on 16 vCPUs (Intel Xeon).", "BoltzTraP2, band interpolation and Boltzmann transport (8 atoms, 8 bands, 145 irreducible k-points): 8 s on 4 vCPUs (AMD EPYC).", "BoltzTraP2, band interpolation and search for valleys (8 atoms, 8 bands, 145 irreducible k-points): 3 s on 4 vCPUs (AMD EPYC).", "Together these used 83 vCPU-minutes."]}}